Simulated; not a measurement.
{"formula": "Sc2ZnB6", "space_group": "Pbam", "property": "optical response and colour of a metal", "method": {"name": "r²SCAN", "program": "dft", "known_error": "In our tests on 21 metals, its reflectance near 633 nm missed the measured one by 4 percentage points in the median, but by 19 to 28 in copper, TiN and AuAl₂, and in an earlier test by 38 in VN."}, "notes": ["The spectrum is that of independent particles, without local fields or spin–orbit coupling. The free electrons' damping isn't calculated, but taken as 0.1 eV. The transitions between bands are smeared by 0.1 eV, and their lifetimes, which would smooth peaks and dips, are left out.", "A reflectance is a flat surface's at normal incidence, and the colour is that of its mirror reflection in daylight. They and ε are means over polarisations. The film is free-standing and has that mean ε, and the sunlight is AM1.5G. The sphere is far smaller than the wavelength, and a value for a range is a mean over photon energy.", "The lowest plasmon is taken as the first energy at which ε₁ rises through zero with an ε₂ under 2, or under 5 if that zero is sharp. The strongest peak of energy loss can lie far higher. Over 8 eV ε₁ often grazes zero, so the plasmon can be many eV wide, and another zero could have counted. Its energy hasn't been tested against measurement."], "structure": {"cell": {"a": 8.92, "b": 11.226, "c": 3.452}, "sites": [["Sc", "4g", 0.0564, 0.1289, 0], ["Sc", "4g", 0.1794, 0.4141, 0], ["Zn", "4g", 0.1397, 0.6783, 0], ["B", "4h", 0.022, 0.2885, 0.5], ["B", "4h", 0.0514, 0.5633, 0.5], ["B", "4h", 0.1017, 0.9723, 0.5], ["B", "4h", 0.1318, 0.8203, 0.5], ["B", "4h", 0.2025, 0.2397, 0.5], ["B", "4h", 0.2466, 0.0779, 0.5]], "relaxed_in": "r²SCAN", "starting_structure": "a calculated one from the Open Quantum Materials Database"}, "values": {"unscreened_plasma_energy_of_free_electrons_eV": 3.63, "least_unscreened_plasma_energy_over_polarisations_eV": 2.31, "polarisation_of_plasmon_and_onset": "along c", "lowest_plasmon_eV": 19.8, "interband_onset_eV": null, "reflectance_percent": {"450 nm": 42, "550 nm": 42, "633 nm": 43, "650 nm": 44}, "permittivity_at_633_nm": {"ε1": 3.3, "ε2": 11}, "interband_ε2": {"0.5 eV": 46, "0.75 eV": 32, "1 eV": 21, "1.25 eV": 22, "1.5 eV": 15, "2 eV": 11, "3 eV": 11, "5 eV": 8.3}, "colour_CIELAB": {"L*": 71, "a*": 0, "b*": 1, "C*": 1}, "sunlight_absorbed_by_an_opaque_piece_percent": 50, "daylight_through_a_10_nm_film_percent": 36, "width_of_hyperbolic_range_eV": 0.0, "absorption_of_a_small_sphere_in_water_um2_per_um3": {"400 to 700 nm": 17, "700 to 1350 nm": 6.6}, "mean_interband_ε2_from_800_to_2500_nm": 26}, "ground_state": {"method": "r²SCAN", "program": "dft", "energy_above_hull_meV_per_atom": 30, "magnetic_order": "none"}, "notes_on_the_results": {"notes": ["The free electrons' plasma energy is 3.63 eV (2.3 along a, 2.3 along b and 5.4 along c). The plasmon is given for light polarised along c, where the crystal conducts best. That polarisation's ε₁ first rises through zero at 2.71 eV, but with an ε₂ of 9.3 that is too damped to count as a plasmon. The lowest zero that is sharp, or has little loss, is the plasmon at 19.80 eV.", "For light polarised along c, the ε₂ of the transitions between bands is already over 1 at 0.3 eV, the lowest energy that is looked at, so no onset is given. A clear window, in which it stays under 1 just above the plasmon, is looked for only where the plasmon lies under 5 eV.", "At 633 nm, by axis, ε is 5.2 + 9.9i along a, 8.9 + 13i along b and −4.2 + 11i along c. Depending on the polarisation, it reflects 36% along a, 40% along b and 53% along c, a contrast of 17 points.", "The absorption of a small sphere of it in water has no strong, clear peak between 0.5 and 5 eV, but rises to 44 μm² per μm³ by 5 eV. The sphere's plasmon needs ε₁ near −3.5 and a small ε₂.", "From 0.3 eV, the lowest energy that is looked at, to 2.71 eV, ε₁ is negative for one polarisation and positive for another, and that is the widest of several such stretches. But to count as hyperbolic it has to be larger in size than ε₂ in both, and no such range is 0.05 eV wide. Within that stretch it comes nearest at 1.82 eV, where ε is 3.6 + 11i along a, 7.8 + 13i along b and −6.9 + 11i along c."]}, "run_times": {"this_property": ["r²SCAN single point with independent-particle optics (36 atoms, 180 k-points, 90-point k-mesh for the optics, 266 bands, k·p interpolation between the k-points): 1.7 min on 16 vCPUs (Intel Xeon)."]}}